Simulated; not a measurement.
{"formula": "Ba2FeNbO6", "space_group": "Fm-3m", "property": "infrared spectrum", "method": {"name": "r²SCAN+U (U = 2.5 eV on Fe), from the harmonic vibrations at Γ and the Born charges, with those charges from Berry phases, and with the electronic permittivity in HSE06", "program": "dft", "known_error": "In our tests of r²SCAN on 200 measured infrared and Raman lines of 41 crystals, half of the frequencies were within 1.6% and nine in ten within 7%, soft ones worst, but no intensity was compared with a measurement; none of those tests was on a magnet."}, "notes": ["In our tests HSE06's electronic permittivity was 5% below the measured one in MnO, and 7 to 25% below PBEsol+U's in four oxides.", "By symmetry, the optical modes are A1g + Eg + 2T2g, seen in Raman spectra alone; 4T1u, seen in infrared spectra alone; and T1g + T2u, seen in neither.", "Only a few kinds of bond are examined in naming a mode's motion, so it may also stretch others.", "The magnetic order has less symmetry than the atoms, and the modes are averaged over its domains, so any splitting that it causes is left out.", "The lines are at their harmonic, transverse frequencies. Stability away from Γ wasn't calculated. Intensities are areas, averaged over directions and for a mole of the formula as it's written. A relative one has the largest as 100, and is null where symmetry forbids the line. Only the main shares of the kinetic energy are given.", "The remaining notes are on the crystal's structure and ground state.", "In our tests on oxides, the gap in r²SCAN with a U missed measured ones by 0.5 eV on average, and was about as often too wide as too narrow.", "r²SCAN+U can choose the wrong magnetic order, or give one to a crystal that really has none."], "values": {"infrared_active_lines": 4, "strongest_line_cm-1": 165, "its_intensity_km_per_mol": 9604, "total_intensity_km_per_mol": 15405, "highest_polar_longitudinal_frequency_cm-1": 692, "lines": [{"frequency_cm-1": 125, "symmetry": "T2g", "relative_intensity": null, "raman_active": true, "kinetic_energy": "Ba 100%"}, {"frequency_cm-1": 150, "symmetry": "T1u", "relative_intensity": 24, "raman_active": false, "kinetic_energy": "Ba 45%, O 37%"}, {"frequency_cm-1": 151, "symmetry": "T1g", "relative_intensity": null, "raman_active": false, "kinetic_energy": "O 100%"}, {"frequency_cm-1": 165, "symmetry": "T1u", "relative_intensity": 100, "raman_active": false, "kinetic_energy": "Fe 51%, O 37%", "motion": "stretches Fe–O"}, {"frequency_cm-1": 268, "symmetry": "T2u", "relative_intensity": null, "raman_active": false, "kinetic_energy": "O 100%"}, {"frequency_cm-1": 322, "symmetry": "T1u", "relative_intensity": 9, "raman_active": false, "kinetic_energy": "Nb 57%, Fe 33%"}, {"frequency_cm-1": 412, "symmetry": "T2g", "relative_intensity": null, "raman_active": true, "kinetic_energy": "O 100%"}, {"frequency_cm-1": 453, "symmetry": "Eg", "relative_intensity": null, "raman_active": true, "kinetic_energy": "O 100%", "motion": "stretches Nb–O and Fe–O"}, {"frequency_cm-1": 502, "symmetry": "T1u", "relative_intensity": 27, "raman_active": false, "kinetic_energy": "O 97%", "motion": "stretches Nb–O and Fe–O"}, {"frequency_cm-1": 771, "symmetry": "A1g", "relative_intensity": null, "raman_active": true, "kinetic_energy": "O 100%", "motion": "stretches Nb–O and Fe–O"}]}, "structure": {"cell": {"a": 8.12}, "sites": [["Ba", "8c", 0.25, 0.25, 0.25], ["Fe", "4a", 0, 0, 0], ["Nb", "4b", 0.5, 0.5, 0.5], ["O", "24e", 0.2535, 0, 0]], "relaxed_in": "r²SCAN+U (U = 2.5 eV on Fe)", "starting_structure": "a calculated one from the Alexandria database"}, "ground_state": {"method": "r²SCAN+U", "program": "dft", "energy_above_hull_meV_per_atom": 0, "magnetic_order": "antiferromagnetic"}, "notes_on_the_results": {"notes": ["The Born charges, as means over directions and each element's atoms, are 2.75 for Ba, 4.98 for Fe, 7.52 for Nb and −3.00 for O. A line's dipole needn't follow from the mean Born charges, since their principal values run from −4.97 to −2.02 for O. A flat surface's strongest phonon polariton, at which the permittivity is −1, lies at 650 cm⁻¹, and most of its motion is that of lines of higher frequency than the one at 165 cm⁻¹."]}, "run_times": {"this_property": ["r²SCAN+U finite-difference Γ-point phonons with their ground state (20 atoms, 64 k-points, spin-polarised): 2.0 min on 16 vCPUs (AMD EPYC).", "r²SCAN+U single point with Berry-phase polarisation, 9 runs (20 atoms, 5×5×5 k-mesh, spin-polarised): 9 to 51 s each on 16 vCPUs, summing to 4.4 min.", "HSE06 single point (20 atoms, 25 k-points, spin-polarised): 25 s on 16 vCPUs (AMD EPYC).", "HSE06 DFPT permittivity and Born charges with their ground state (20 atoms, 25 k-points, further k-points of its own for the field's response, spin-polarised): 3.9 min on 32 vCPUs (AMD EPYC).", "Together these used 3.9 vCPU-hours."]}}